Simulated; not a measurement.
{"formula": "Ba3PdI2", "space_group": "Immm", "property": "magnetic ground state among collinear orders", "method": {"name": "r²SCAN+rVV10", "program": "dft", "known_error": "On oxides and halides that come out as metals without a U in our tests, it told rightly whether a magnet has a net moment or is an antiferromagnet in 25 of 44, and gave moments to 32 of 38 that have no magnetic order. Its competing phases and elements may have used any of our builds. Put on one zero, their energies agreed within 0.13 meV per atom in nine of ten, but about one magnetic run in fifty ended in another state."}, "notes": ["The moments are spins alone, and a site's is that within a sphere whose radius is about 0.4 of its atom's shortest bond.", "A label such as Ba2 counts that element's sites, in the structure's order.", "The values leave out spin–orbit coupling.", "Without a U, r²SCAN+rVV10 can turn an insulating oxide or halide with moments into a metal."], "caution": "Some of these results are doubtful; see the notes after them.", "values": {"magnetic_order": "antiferromagnetic", "kind_of_order_is_decided_in_this_method": true, "net_moment_μB_per_formula_unit": 0.0, "site_moments_μB": {"Ba2": [0.07, -0.07]}, "list_of_orders": [{"order": "the ground state's order", "energy_meV_per_magnetic_atom": -11.5}, {"order": "parallel spins", "energy_meV_per_magnetic_atom": 0}, {"order": "no moments", "energy_meV_per_magnetic_atom": 8.8}]}, "structure": {"cell": {"a": 4.521, "b": 6.901, "c": 15.715}, "sites": [["Ba", "2a", 0, 0, 0], ["Ba", "4i", 0, 0, 0.3679], ["Pd", "2d", 0.5, 0, 0.5], ["I", "4j", 0.5, 0, 0.1845]], "relaxed_in": "r²SCAN+rVV10", "starting_structure": "a calculated one from the Alexandria database"}, "ground_state": {"method": "r²SCAN+rVV10", "program": "dft", "energy_above_hull_meV_per_atom": 0}, "notes_on_the_results": {"notes": ["By their coarse meshes of k-points, the list's energies can be several meV off.", "Spins are parallel out to 4.52 Å, and opposed in half of the Ba2–Ba2 pairs at 5.54 Å and in none at 6.14 Å. The spins form (011) layers 1.7 to 4.6 Å apart, two up and two down. DFT often gives a metal weak moments that the real one lacks, so this one's may not be real.", "This is the lowest state found from six collinear starts. The list's distances and energies, per magnetic atom, are from rougher runs with fewer k-points, on the structure relaxed from parallel spins. With the two compared states relaxed and with the full k-points, this state lies 12.4 meV per magnetic atom below parallel spins. Most of the moment lies outside the spheres of the atoms that count as magnetic, so these energies aren't couplings between those atoms' spins. The atoms that count as magnetic here are 2/3 of the Ba."]}}